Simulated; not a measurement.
{"formula": "Li10ZnP4S16", "space_group": "P1", "property": "relaxed structure and formation energy", "method": {"name": "r²SCAN", "program": "dft", "known_error": "On compounds other than oxides and halides in our tests, it missed measured formation enthalpies by 0.06 eV per atom and volumes by 1.6% on average. Its competing phases and elements may have used any of our builds. Put on one zero, their energies agreed within 0.13 meV per atom in nine of ten, but about one magnetic run in fifty ended in another state."}, "notes": ["A learned potential took the relaxation's first steps, and DFT finished it. No distortion of lower symmetry was looked for, except any that an order of spins or orbitals brings, so the crystal may be unstable against one.", "The hull is built from a list of measured and predicted phases of these elements, in the same method. Most of those were relaxed by a learned potential and then loosely by DFT, which in a few left the potential's cell as it was.", "A label such as Li1 counts that element's sites, in the structure's order.", "The formation energy is relative to bcc Li, hcp Zn, black P (measured enthalpies usually start from red P or else from white P, which lies higher) and orthorhombic S₈.", "The gap in r²SCAN is typically 20 to 30% too narrow, by our tests."], "structure": {"cell": {"a": 6.111, "b": 7.851, "c": 12.883, "alpha": 90.46, "beta": 90.34, "gamma": 90.16}, "sites": [["Li", "1a", 0, 0, 0], ["Li", "1a", 0.003, 0.0074, 0.5085], ["Li", "1a", 0.0069, 0.5173, 0.4992], ["Li", "1a", 0.012, 0.2605, 0.2693], ["Li", "1a", 0.0076, 0.233, 0.7641], ["Li", "1a", 0.4342, 0.9302, 0.8319], ["Li", "1a", 0.502, 0.5119, 0.1846], ["Li", "1a", 0.5077, 0.0179, 0.1819], ["Li", "1a", 0.5151, 0.7794, 0.4275], ["Li", "1a", 0.9965, 0.5163, 0.002], ["Zn", "1a", 0.5075, 0.4935, 0.6892], ["P", "1a", 0.0099, 0.7469, 0.7518], ["P", "1a", 0.5013, 0.2573, 0.438], ["P", "1a", 0.4979, 0.2733, 0.9345], ["P", "1a", 0.9992, 0.7634, 0.2559], ["S", "1a", 0.1059, 0.5463, 0.183], ["S", "1a", 0.1103, 0.9765, 0.1812], ["S", "1a", 0.1122, 0.7658, 0.4061], ["S", "1a", 0.116, 0.7526, 0.9011], ["S", "1a", 0.1204, 0.522, 0.6815], ["S", "1a", 0.15, 0.9514, 0.6829], ["S", "1a", 0.1607, 0.2609, 0.9379], ["S", "1a", 0.1659, 0.2591, 0.4416], ["S", "1a", 0.5964, 0.2484, 0.7793], ["S", "1a", 0.6062, 0.0494, 0.9965], ["S", "1a", 0.6021, 0.4901, 0.0008], ["S", "1a", 0.6092, 0.2669, 0.2877], ["S", "1a", 0.6111, 0.0563, 0.5189], ["S", "1a", 0.6094, 0.4821, 0.5114], ["S", "1a", 0.6639, 0.7658, 0.2536], ["S", "1a", 0.6771, 0.7539, 0.7247]], "relaxed_in": "r²SCAN", "before_relaxation": {"source": "a calculated one from the Materials Project", "space_group": "P1", "cell": {"a": 6.156, "b": 7.918, "c": 12.997, "alpha": 90.5, "beta": 90.4, "gamma": 90.11}, "sites": [["Li", "1a", 0, 0, 0], ["Li", "1a", 0.001, 0.0033, 0.507], ["Li", "1a", 0.0071, 0.514, 0.4989], ["Li", "1a", 0.0089, 0.2591, 0.2699], ["Li", "1a", 0.0112, 0.2315, 0.7655], ["Li", "1a", 0.4349, 0.9276, 0.8309], ["Li", "1a", 0.5, 0.5082, 0.1857], ["Li", "1a", 0.5054, 0.0145, 0.1816], ["Li", "1a", 0.5133, 0.7762, 0.4259], ["Li", "1a", 0.9991, 0.5174, 0.0005], ["Zn", "1a", 0.5096, 0.4911, 0.6894], ["P", "1a", 0.0113, 0.7465, 0.7504], ["P", "1a", 0.4998, 0.2527, 0.4376], ["P", "1a", 0.4997, 0.2703, 0.9358], ["P", "1a", 0.9976, 0.7603, 0.2552], ["S", "1a", 0.1038, 0.5438, 0.1823], ["S", "1a", 0.1074, 0.9739, 0.1817], ["S", "1a", 0.1106, 0.7618, 0.4048], ["S", "1a", 0.1155, 0.7533, 0.8993], ["S", "1a", 0.1207, 0.5203, 0.6813], ["S", "1a", 0.151, 0.9498, 0.682], ["S", "1a", 0.1629, 0.2603, 0.9387], ["S", "1a", 0.165, 0.2553, 0.4415], ["S", "1a", 0.5993, 0.2462, 0.781], ["S", "1a", 0.6043, 0.045, 0.9958], ["S", "1a", 0.6045, 0.485, 0.0031], ["S", "1a", 0.6063, 0.2631, 0.2876], ["S", "1a", 0.6087, 0.052, 0.5174], ["S", "1a", 0.6086, 0.4776, 0.5105], ["S", "1a", 0.663, 0.7627, 0.2528], ["S", "1a", 0.6789, 0.7539, 0.7212]]}}, "values": {"formation_energy_eV_per_atom": -1.006, "energy_above_hull_meV_per_atom": 11, "cohesive_energy_eV_per_atom": 3.52, "band_gap_eV": 3.09, "gap_is_direct": false, "least_direct_gap_eV": 3.1, "density_g_per_cm3": 2.07, "volume_Å3_per_atom": 19.94, "magnetic_order": "none", "dimensions_of_bonding": 3, "is_polar": true, "nearest_neighbours_Å": {"P–S": 2.0, "Zn–S": 2.32, "Li–S": 2.37}, "neighbours": {"Li1, Li2, Li3, Li7 and Li10": "4 S at 2.37 to 2.46 Å [LiS₄ tetrahedron, angles 101 to 116°]", "Li4 and Li9": "4 S at 2.40 to 2.64 Å [LiS₄ tetrahedron, angles 103 to 121°]", "Li5": "4 S at 2.43 to 2.61 Å [LiS₄ tetrahedron, angles 102 to 119°]", "Li6": "5 S at 2.46 to 2.78 Å [distorted LiS₅ square pyramid]", "Li8": "4 S (1 at 2.39, 2 at 2.45 and 1 at 2.48 Å) [LiS₄ tetrahedron, angles 105 to 113°]", "Zn": "4 S (1 at 2.32, 1 at 2.33 and 2 at 2.38 Å) [ZnS₄ tetrahedron, angles 96 to 122°]", "P1, P2, P3 and P4": "4 S at 2.00 to 2.10 Å", "S1, S2, S3, S4, S6, S7, S8, S10, S12 and S15": "1 P at 2.03 to 2.06 Å and 3 Li at 2.37 to 2.59 Å", "S5, S9 and S14": "1 P at 2.09 to 2.10 Å, 1 Zn at 2.32 to 2.38 Å and 2 Li at 2.44 to 2.78 Å", "S11 and S13": "1 P at 2.00 to 2.01 Å and 2 Li at 2.42 to 2.53 Å", "S16": "1 P at 2.06 Å, 1 Zn at 2.33 Å and 1 Li at 2.46 Å"}, "shortest_distances_of_other_pairs_Å": {"Li–P": 3.01, "Li–Li": 3.48, "Li–Zn": 3.8}, "lowest_mixture_of_other_formulas": [{"formula": "Li3PS4", "space_group": "Pmn2_1", "share_of_atoms": 0.516, "formation_energy_eV_per_atom": -1.08, "structure_is_from": "OQMD"}, {"formula": "Li4P2S6", "space_group": "P-3m1", "share_of_atoms": 0.387, "formation_energy_eV_per_atom": -1.025}, {"formula": "ZnS", "space_group": "F-43m", "share_of_atoms": 0.065, "formation_energy_eV_per_atom": -0.982, "structure_is_from": "the Materials Project"}, {"formula": "S", "share_of_atoms": 0.032}], "energy_above_that_mixture_meV_per_atom": 11}, "notes_on_the_results": {"notes": ["Through its 4 to 5 S, each Li shares edges with 0 to 2 P, and corners with 6 to 8 Li (Li–S–Li 88 to 159°), 0 to 2 Zn and 1 to 4 P. Through its 4 S, Zn shares corners with 7 Li and 4 P. Through its 4 S, each P shares an edge with 0 to 1 Li, and corners with 7 to 12 Li and 0 to 2 Zn.", "Another structure of this formula, one from the Materials Project in space group Pc, lies 2 meV per atom above the crystal, which counts as a tie, and has nearly the same volume.", "No moments survive from a start with parallel spins.", "The band gap is indirect, from Γ to a point near k = (0.24, 0.01, 0.04). At their nearest, the two edges' k-points lie 0.24 Å⁻¹ apart. The least direct gap lies at Γ. Here k is in the reciprocal axes of the conventional cell."]}, "run_times": {"relaxation_and_ground_state": ["The learned potential PET-MAD, first guess at the structure, which DFT may not use (31 atoms): 19 s on 4 vCPUs (Intel Xeon).", "r²SCAN single point, 2 runs (31 atoms): 14 s (18 k-points, spin-polarised) and 28 s (72 k-points) on 16 vCPUs (Intel Xeon).", "r²SCAN relaxation (31 atoms, 18 k-points, 6 steps): 17 s on 16 vCPUs (Intel Xeon).", "r²SCAN single point with band energies, 2 runs (31 atoms, 18 k-points): 12 s (bands at 23 k-points) and 42 s (bands at 70 k-points) on 16 vCPUs (Intel Xeon).", "Together these used 31 vCPU-minutes."]}}